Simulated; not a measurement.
{"formula": "Bi2O2Se", "space_group": "I4/mmm", "property": "the electronic and static permittivities, Born charges and optical vibrations at Γ", "method": {"name": "the dielectric response, starting from the crystal as relaxed in LDA", "program": "our DFT code", "run_in": "LDA", "as_run": ["Our DFT code calculated the response to a field and the vibrations at Γ by perturbation theory in LDA, for the relaxed crystal."], "by_quantity": ["birefringence: LDA, of the electrons alone, at long wavelengths; in size", "refractive index: LDA, of the electrons alone, at long wavelengths"], "in_general": "Perturbation theory gives the electronic permittivity and, except in most magnets, the Born charges. Where it can't take the ground state's functional, another stands in. Harmonic vibrations give the ions' part. Against measurements, r²SCAN's electronic permittivity was typically 5% off (HSE06's 2%), at worst 31% high or 66% low, and the top frequency 3%. Across 120 crystals, r²SCAN's static permittivity was typically 4% off below 20, and 21% above. Our DFT code gives the electrons' response and force constants. A repeat uses VASP. Our own scripts take slopes where runs give only forces or Berry phases, impose symmetry and sum rules, find the modes, and apply Gonze and Lee's formulas."}, "notes": ["Our DFT code calculated the response to a field and the vibrations at Γ by perturbation theory in LDA, for the relaxed crystal."], "values": {"electronic_permittivity": 12.91, "static_permittivity": 117.1, "refractive_index": 3.593, "birefringence": 0.523, "lowest_optical_vibration_at_Γ_in_cm⁻¹": 61, "highest_vibration_at_Γ_without_the_longitudinal_shift_in_cm⁻¹": 441, "highest_vibration_at_Γ_with_the_longitudinal_shift_in_cm⁻¹": 507}, "structure": {"cell": {"a": 3.842, "c": 12.03}, "sites": [["Bi", "4e", 0, 0, 0.3545], ["O", "4d", 0, 0.5, 0.25], ["Se", "2a", 0, 0, 0]], "relaxed_in": "LDA", "starting_structure": "a calculated one from the Materials Project"}, "notes_on_the_results": {"notes": ["Electronic permittivity ε∞, with the ions held: 14.13 in the plane of a and b and 10.47 along c, with a mean of 12.91. Well below the gap and above the vibrations, the mean gives a refractive index of 3.593, and the birefringence is 0.523, with the lower index for a field along c.", "Born charges in e, as means over directions: Bi +5.90, O −3.99, Se −3.83 (principal values −4.25, −4.25 and −3.00).", "Static permittivity, with the ions free and the cell held: 133 in the plane of a and b and 85.1 along c, with a mean of 117. Of the 104 that the ions add to the mean, 70.4 comes from the vibration at 61 cm⁻¹ (kinetic energy 81% Se and 18% Bi), 22.6 from that at 65 cm⁻¹ (80% Se and 18% Bi) and 8.96 from that at 279 cm⁻¹ (93% O). The polar vibrations' mean frequency, weighted by what each adds and taken over inverse squares, is 65 cm⁻¹.", "Optical vibrations at Γ, without the longitudinal shift, in cm⁻¹: 61* (×2), 65*, 71 (×2), 166, 279* (×2), 367, 386*, 441 (×2). Those marked * are infrared-active. The lowest one's kinetic energy is 81% Se and 18% Bi, and the highest one's 100% O. With the field that a long polar wave brings, the highest frequency in any direction is 507 cm⁻¹, and that vibration's kinetic energy is 93% O."]}, "run_times": {"this_calculation": ["Our DFT code, LDA DFPT Γ-point phonons, permittivity and Born charges with their ground state (5 atoms, 147 k-points, 384-point k-mesh for the field's response in a reduced basis): 1.9 min on 4 vCPUs (AMD EPYC).", "Our DFT code, LDA DFPT Γ-point phonons, permittivity and Born charges with their ground state (5 atoms, 800 k-points, 2,200-point k-mesh for the field's response in a reduced basis, 3,960-point k-mesh for the sum of the electric susceptibility): 2.5 min on 16 vCPUs (AMD EPYC).", "Together these used 47 vCPU-minutes."]}}